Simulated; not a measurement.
{"formula": "Ge7Si25", "space_group": "P1", "property": "self-trapping of a carrier as a small polaron", "of": {"carrier": "hole"}, "method": {"name": "r²SCAN supercell at one k-point, searched from several distortions in PBEsol, with the carrier's self-interaction avoided by taking its energy from an orbital of the distorted, neutral cell and its forces from a run with a twentieth of it", "program": "VASP 6.6.1, with our DFT code for the permittivities", "known_error": "In 34 cases in oxides and halides, of which only three were free holes, it agreed with measurement on whether a carrier traps itself."}, "notes": ["The supercell has 96 atoms, and its images lie 11.0 Å apart. In that cell, at one mean-value k-point, away from Γ, VASP relaxed three starting distortions with PBEsol, in which none bound the hole, and then the likeliest of them with r²SCAN. In r²SCAN, at that k-point, the undistorted cell's highest filled orbital is 67% on Si and 33% on Ge, counting only what lies within spheres about the atoms.", "A starting distortion around a single atom was calculated for Ge, and for no other element.", "Only a few of the crystal's bonds and sites were distorted, so a trap elsewhere isn't ruled out."], "structure": {"cell": {"a": 6.721, "b": 6.722, "c": 15.523, "alpha": 90, "beta": 90, "gamma": 70.53}, "sites": [["Ge", "1a", 0, 0, 0], ["Ge", "1a", 0.0003, 0.5004, 0.1248], ["Ge", "1a", 0.3725, 0.873, 0.7513], ["Ge", "1a", 0.3789, 0.8723, 0.2521], ["Ge", "1a", 0.8712, 0.3775, 0.2544], ["Ge", "1a", 0.8729, 0.3722, 0.751], ["Ge", "1a", 0.9951, 0.9949, 0.2534], ["Si", "1a", -0.0001, 0.4999, 0.3804], ["Si", "1a", -0.0005, 0.4994, 0.625], ["Si", "1a", -0.0003, 0.4998, 0.8767], ["Si", "1a", 0.3733, 0.3736, 0.3782], ["Si", "1a", 0.373, 0.3732, 0.6259], ["Si", "1a", 0.3732, 0.3735, 0.8771], ["Si", "1a", 0.3729, 0.8734, 0.5022], ["Si", "1a", 0.3786, 0.8727, 0.0012], ["Si", "1a", 0.3792, 0.3729, 0.1258], ["Si", "1a", 0.4953, 0.4953, 0.2525], ["Si", "1a", 0.4949, 0.4948, 0.7514], ["Si", "1a", 0.5003, 0.0002, 0.1249], ["Si", "1a", 0.4998, -0.0002, 0.3795], ["Si", "1a", 0.4995, -0.0004, 0.625], ["Si", "1a", 0.4999, -0.0003, 0.8775], ["Si", "1a", 0.5, 0.4998, 0.0009], ["Si", "1a", 0.4995, 0.4995, 0.5021], ["Si", "1a", 0.8705, 0.8768, 0.1257], ["Si", "1a", 0.8716, 0.3773, 0.9991], ["Si", "1a", 0.8722, 0.8719, 0.3808], ["Si", "1a", 0.8722, 0.8718, 0.8747], ["Si", "1a", 0.8733, 0.3726, 0.5026], ["Si", "1a", 0.8728, 0.8726, 0.6259], ["Si", "1a", 0.9948, 0.9947, 0.7506], ["Si", "1a", 0.9995, 0.9994, 0.503]], "relaxed_in": "r²SCAN", "starting_structure": "a calculated one from the Open Quantum Materials Database"}, "values": {"trapping_energy_eV": 0.0}, "ground_state": {"method": "r²SCAN", "program": "our DFT code", "energy_above_hull_meV_per_atom": 6, "magnetic_order": "none"}, "notes_on_the_results": {"notes": ["No self-trapped hole was found. From the likeliest starting structure it spread too far to count as localised in both functionals, even when the forces that it exerts on the atoms were artificially increased. So the trapping energy is given as 0. A large polaron, wider than the cell, isn't ruled out.", "The remaining notes are on the crystal's structure and ground state.", "At its size, the gap in r²SCAN is typically 20 to 40% too narrow, by our tests, and can be under half the real one."]}, "run_times": {"this_property": ["Our DFT code, r²SCAN single point (32 atoms, 18 k-points): 12 s on 16 vCPUs (AMD EPYC).", "Our DFT code, r²SCAN DFPT Γ-point phonons, permittivity and Born charges with their ground state (32 atoms, 32 k-points, 147-point k-mesh for the density and further k-points of its own for the field's response): 22 min on 16 vCPUs (AMD EPYC)."]}}